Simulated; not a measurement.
{"formula": "ZrCoRuAl", "space_group": "F-43m", "property": "a calculation that gave no result", "of": {"calculation": "a Mössbauer calculation", "settings": {"element": "Ru"}}, "method": {"name": "a Mössbauer calculation, for the crystal as relaxed in r²SCAN", "program": "dft"}, "notes": ["The remaining notes are on the crystal's structure and ground state.", "r²SCAN puts the magnetic metals Cr, Fe and Co too low in energy beside many of their compounds, so one that has been made can seem unstable, most of all where that element is among its competing phases.", "r²SCAN can choose the wrong magnetic order, or give one to a crystal that really has none."], "caution": "The crystal's structure or ground state is in some doubt; see the notes after the results.", "structure": {"cell": {"a": 6.148}, "sites": [["Zr", "4a", 0, 0, 0], ["Co", "4c", 0.25, 0.25, 0.25], ["Ru", "4d", 0.75, 0.75, 0.75], ["Al", "4b", 0.5, 0.5, 0.5]], "relaxed_in": "r²SCAN", "starting_structure": "a calculated one from the Open Quantum Materials Database"}, "ground_state": {"method": "r²SCAN", "program": "dft", "energy_above_hull_meV_per_atom": 22, "magnetic_order": "antiferromagnetic", "kind_of_order_is_decided_in_this_method": false}, "notes_on_the_results": {"notes": ["The electrons settled in another state when they were calculated again.", "The remaining notes are on the crystal's structure and ground state.", "The magnetic order is undecided, since the lowest states are too close to rank with confidence. Only some starts reach its moments, and DFT often gives such a metal moments that the real one lacks, so this one's may not be real.", "Calculated moments can open a gap as narrow as this crystal's in one that is really a metal, as r²SCAN's do in TaSe₂, though a real gap may also be wider."]}, "run_times": {"this_calculation": ["r²SCAN single point with electric field gradients, 2 runs (8 atoms, 4,000 k-points, spin-polarised): 74 to 88 s each on 16 vCPUs (AMD EPYC)."]}}